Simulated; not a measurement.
{"material": "amorphous B₆₀N₃₄H₆ at 2.889 g/cm³", "family": "covalent amorphous films", "design": {"base": "B", "second": "N", "second_percent": 34, "third": "H", "third_percent": 6, "fourth": null, "fourth_percent": 0, "packing": 92}, "nominal_atomic_percent": {"B": 60.0, "H": 6.0, "N": 34.0}, "method": "One cell of this glass, which learned potentials quenched from the melt and DFT then relaxed. One cell's values scatter about the glass's. Springs hindered gas molecules from forming while it was hot, and where there is Si they also hinder any O from bonding to C or H. The density is an input. So fast a quench leaves far more dangling bonds than a real film has, and the composition may really crystallise or unmix. VASP then calculated the cells in r²SCAN+rVV10 at one k-point, without spin. A cell counts as relaxed if no force is over 0.15 eV/Å. A learned potential proposes how the ions follow a strain or a field, and directions in which it slides are pinned. That can leave one cell's modulus a fifth too high. The moduli are Voigt's averages, an upper bound. Neighbours are counted within 0.4 Å of the sum of their covalent radii but not across four-membered rings, and their means are over the atoms other than hydrogen. The mean bond length averages each kind of bond's median, and leaves out bonds to hydrogen. The formation energy is from the elements' crystals and molecules, whose runs had their own cutoff and k-meshes, with no correction. The electrons' responses are plain r²SCAN's. The spectrum is of independent electrons on a finer mesh, with the empty bands raised by HSE06's shift. The index is at 633 nm, from ε∞ in a finite field, with that spectrum's dispersion. A defect's absorption can pull a cell's index below √ε∞.", "check_against_measurements": {"summary": "Against measurements on deposited films, at their measured densities, this method's mean error, and its root-mean-square error in a change, were: Young's modulus 15% high and 31% (9 cases, and 4 with no value); index 31% high and 76% (10 cases, and 7 with no value); dielectric constant κ 4% low and 23% (13 cases, and 1 with no value). Over amorphous materials of all sorts, they were 1% high and 2% for 50 bond lengths, and 1% high and 13% for 53 coordination numbers. The index did no better than predicting no change. No formation energy or thermal conductivity was compared.", "properties": {"Young's modulus": {"bar": "missed, with an error in a change of 31%, against a bar of 22% and 143% for predicting no change", "least_change_taken_as_resolved": "37%"}, "dielectric constant κ": {"bar": "missed, with an error in a change of 23%, against a bar of 15% and 40% for predicting no change", "least_change_taken_as_resolved": "27%"}, "mean bond length": {"bar": "missed, with an error in a change of 2.7% among films, against a bar of 2% and 22% for predicting no change", "least_change_taken_as_resolved": "4%"}, "mean coordination number": {"bar": "missed, with an error in a change of 13% (15% among films), against a bar of 10% and 69% for predicting no change", "least_change_taken_as_resolved": "17%"}}, "failed": {"refractive index": "an error in a change of 76%, against a bar of 3.5% and 18% for predicting no change"}}, "atoms_in_the_cell": {"B": 63, "H": 6, "N": 35}, "density_g_per_cm3": 2.889, "youngs_modulus_gpa": 513.102, "mean_coordination": 4.327, "mean_bond_length_angstrom": 1.633, "formation_energy_ev_per_atom": -0.499, "pressure_gpa": 9.137, "bulk_modulus_gpa": 279.778, "shear_modulus_gpa": 214.806, "hse06_gap_between_levels_at_gamma_ev": 0.937, "failures": ["It gave no response to a field. Its ε∞ was very uneven or far too large, as a level in the gap can make it, and is left out."], "structure_from_the_learned_potential": {"cubic_cell_side_angstrom": 8.779, "positions_angstrom": {"B": [[7.285, 1.55, 6.275], [0.579, 5.023, 4.508], [0.843, 5.643, 2.532], [2.629, 7.217, 3.071], [8.031, 1.216, 8.551], [0.44, 1.239, 1.895], [3.721, 1.977, 0.79], [6.563, 5.229, 6.602], [2.437, 0.878, 3.653], [8.07, 4.049, 4.848], [1.129, 7.674, 1.185], [3.978, 3.015, 3.753], [4.99, 3.793, 7.904], [4.117, 2.622, 6.73], [3.111, 1.791, 7.785], [4.727, 2.228, 8.3], [4.14, 5.71, 6.996], [3.764, 4.928, 8.55], [5.471, 3.382, 1.959], [3.928, 0.295, 1.404], [6.991, 6.041, 2.84], [3.539, 1.051, 6.127], [0.028, 5.522, 0.911], [1.059, 0.102, 5.848], [0.111, 4.999, 7.206], [2.694, 0.762, 0.416], [3.459, 7.891, 0.089], [7.229, 3.955, 0.14], [0.626, 2.527, 6.661], [4.957, 6.288, 2.709], [4.76, 8.061, 3.307], [0.201, 8.058, 3.587], [3.303, 7.738, 5.329], [0.182, 1.861, 4.25], [8.046, 3.501, 2.411], [0.839, 3.226, 0.393], [1.28, 6.328, 5.304], [6.202, 8.551, 7.965], [2.846, 0.103, 7.533], [3.593, 4.067, 6.034], [4.575, 6.516, 8.574], [6.701, 1.528, 1.535], [7.139, 3.248, 6.523], [1.308, 6.974, 7.973], [3.995, 7.609, 7.161], [5.072, 0.469, 5.672], [6.438, 2.082, 3.839], [5.442, 4.865, 4.737], [5.646, 7.245, 5.594], [6.126, 6.96, 0.306], [7.55, 6.862, 8.335], [1.614, 3.163, 3.075], [8.017, 7.079, 5.745], [5.408, 8.352, 0.804], [5.336, 1.182, 0.664], [3.285, 6.039, 0.925], [7.345, 7.61, 3.477], [6.024, 7.524, 2.215], [2.631, 4.902, 7.169], [1.16, 0.766, 8.319], [2.468, 3.166, 6.907], [3.002, 5.3, 3.826], [4.311, 3.55, 0.735]], "H": [[1.82, 2.749, 5.941], [6.641, 1.234, 2.809], [1.298, 5.32, 1.333], [6.803, 0.32, 4.705], [1.929, 3.589, 0.274], [1.028, 2.766, 4.232]], "N": [[3.493, 6.039, 2.455], [0.481, 7.641, 5.19], [7.757, 6.139, 6.962], [0.764, 0.752, 3.332], [5.28, 2.748, 3.257], [1.403, 5.822, 6.961], [8.624, 3.757, 6.371], [4.669, 7.993, 4.745], [6.415, 4.138, 7.738], [3.41, 8.626, 2.806], [1.635, 4.648, 3.451], [1.153, 7.165, 2.629], [2.633, 6.618, 4.572], [6.335, 1.151, 5.093], [6.69, 4.263, 5.414], [0.618, 2.834, 1.915], [2.268, 7.036, 0.406], [7.8, 2.819, 3.815], [8.17, 5.225, 2.285], [6.945, 7.32, 4.93], [1.334, 0.403, 0.955], [3.941, 4.292, 4.566], [0.13, 1.403, 5.722], [6.896, 3.312, 1.44], [5.298, 5.842, 6.018], [5.805, 5.395, 3.401], [8.646, 4.416, 8.707], [5.358, 8.207, 6.815], [2.792, 2.338, 3.372], [0.454, 2.057, 8.142], [1.354, 8.466, 7.328], [7.243, 0.693, 7.544], [0.09, 6.923, 0.238], [2.484, 0.382, 5.178], [7.946, 0.95, 1.169]]}}, "structure_relaxed_by_dft": {"cubic_cell_side_angstrom": 8.779, "positions_angstrom": {"B": [[7.325, 1.551, 6.306], [0.568, 5.019, 4.534], [0.861, 5.658, 2.546], [2.633, 7.226, 3.062], [7.991, 1.259, 8.611], [0.44, 1.231, 1.919], [3.714, 1.964, 0.82], [6.529, 5.24, 6.591], [2.432, 0.874, 3.662], [8.032, 4.034, 4.832], [1.139, 7.67, 1.182], [3.996, 2.985, 3.678], [4.991, 3.785, 7.989], [4.077, 2.696, 6.768], [3.115, 1.798, 7.787], [4.74, 2.224, 8.339], [4.103, 5.822, 6.971], [3.755, 4.918, 8.503], [5.532, 3.387, 1.939], [3.91, 0.286, 1.418], [7.018, 6.029, 2.84], [3.589, 1.075, 6.163], [0.048, 5.534, 0.917], [1.072, 0.131, 5.861], [0.101, 5.029, 7.205], [2.675, 0.781, 0.416], [3.446, 7.916, 0.089], [7.218, 4.049, 0.146], [0.685, 2.59, 6.739], [4.968, 6.2, 2.636], [4.747, 8.114, 3.313], [0.209, 8.063, 3.596], [3.301, 7.746, 5.325], [0.193, 1.866, 4.282], [8.035, 3.495, 2.387], [0.827, 3.224, 0.404], [1.281, 6.351, 5.333], [6.193, 8.56, 7.974], [2.867, 0.1, 7.525], [3.395, 3.962, 5.845], [4.608, 6.526, 8.573], [6.643, 1.014, 1.707], [7.113, 3.271, 6.537], [1.302, 6.995, 7.959], [4.009, 7.603, 7.164], [5.092, 0.457, 5.711], [6.438, 2.124, 3.924], [5.408, 4.852, 4.726], [5.651, 7.214, 5.57], [6.149, 6.921, 0.393], [7.542, 6.876, 8.344], [1.609, 3.165, 3.068], [8.002, 7.092, 5.737], [5.258, 8.24, 0.738], [5.335, 1.114, 0.664], [3.258, 5.962, 0.899], [7.32, 7.6, 3.461], [5.955, 7.514, 2.206], [2.647, 4.927, 7.099], [1.141, 0.785, 8.332], [2.311, 3.189, 6.845], [2.998, 5.299, 3.796], [4.319, 3.538, 0.763]], "H": [[2.317, 3.14, 5.541], [6.634, 1.033, 2.923], [1.329, 5.322, 1.362], [6.844, 0.304, 4.756], [1.933, 3.558, 0.244], [1.055, 2.77, 4.249]], "N": [[3.495, 6.043, 2.445], [0.473, 7.672, 5.185], [7.719, 6.175, 6.955], [0.758, 0.757, 3.351], [5.32, 2.698, 3.24], [1.384, 5.863, 6.93], [8.596, 3.774, 6.385], [4.672, 7.984, 4.73], [6.405, 4.152, 7.723], [3.388, 8.62, 2.821], [1.622, 4.663, 3.472], [1.166, 7.17, 2.634], [2.628, 6.621, 4.564], [6.364, 1.139, 5.13], [6.659, 4.257, 5.393], [0.611, 2.849, 1.917], [2.281, 7.023, 0.39], [7.798, 2.803, 3.813], [8.208, 5.25, 2.31], [6.939, 7.299, 4.896], [1.327, 0.393, 0.969], [3.933, 4.285, 4.464], [0.161, 1.44, 5.757], [6.895, 3.495, 1.418], [5.255, 5.822, 5.998], [5.811, 5.371, 3.382], [8.656, 4.457, 8.709], [5.399, 8.167, 6.818], [2.798, 2.322, 3.325], [0.402, 2.07, 8.202], [1.365, 8.487, 7.33], [7.264, 0.677, 7.576], [0.089, 6.918, 0.243], [2.499, 0.392, 5.181], [7.925, 0.939, 1.223]]}}, "run_times": ["melt and quenches on learned NEPs in LAMMPS, and an anneal on PET-MAD-S 1.6, 6 runs (102 to 106 atoms): 5,806 to 6,211 s each on 4 vCPUs (AMD EPYC).", "r²SCAN+rVV10 relaxation in VASP, 6 runs (102 to 106 atoms): 343 to 1,263 s each on 16 vCPUs (AMD EPYC, Intel Xeon).", "r²SCAN response to a field in VASP, 4 runs (102 to 104 atoms): 439 to 918 s each on 16 vCPUs (AMD EPYC, Intel Xeon).", "r²SCAN+rVV10 force constants in VASP, 4 runs (102 to 104 atoms): 363 to 1,172 s each on 16 vCPUs (AMD EPYC, Intel Xeon).", "r²SCAN+rVV10 elastic constants in VASP, 6 runs (102 to 106 atoms): 447 to 1,070 s each on 16 vCPUs (AMD EPYC, Intel Xeon).", "HSE06 levels in VASP, 4 runs (102 to 104 atoms): 42 to 70 s each on 16 vCPUs (AMD EPYC, Intel Xeon).", "r²SCAN optical spectrum in VASP, 4 runs (102 to 104 atoms): 161 to 510 s each on 16 vCPUs (AMD EPYC, Intel Xeon)."]}